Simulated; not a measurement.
{"formula": "CsSnI3", "space_group": "Pm-3m", "property": "effective masses", "method": {"name": "r²SCAN+rVV10 without spin–orbit coupling or phonons, as the bare bands' conductivity masses, averaged over each edge's carriers at 300 K", "program": "The DFT code and BoltzTraP2 26.3.1"}, "notes": ["The distance to the next band is the least at one k-point, among the states within 0.1 eV of the edge.", "A density-of-states mass gives the effective density of states at 300 K, and can lie under the conductivity mass where a band isn't parabolic.", "Spin–orbit coupling on its heavy atoms can change the masses markedly.", "The remaining notes are on the crystal's structure and ground state.", "A real form can lie above another if it is made at high pressure or temperature. DFT can also misrank two forms, as r²SCAN puts rutile above anatase, and hcp Co above bcc.", "The ground state's two gaps alone don't show whether spin–orbit coupling has inverted the bands.", "With spin–orbit coupling a gap in r²SCAN+rVV10 is usually too narrow, unless the bands are inverted, so it needn't be nearer the real one than the gap without."], "caution": "Some of these results are doubtful; see the notes after them.", "structure": {"cell": {"a": 6.154}, "sites": [["Cs", "1a", 0, 0, 0], ["Sn", "1b", 0.5, 0.5, 0.5], ["I", "3c", 0, 0.5, 0.5]], "relaxed_in": "r²SCAN+rVV10", "starting_structure": "a measured one from the Crystallography Open Database"}, "values": {"electron_mass_mₑ": 0.2, "electron_density_of_states_mass_mₑ": 0.67, "effective_density_of_conduction_states_at_300_K_per_cm3": 1.4e+19, "conduction_bottom_at": "R", "distance_to_the_next_conduction_band_eV": 0.0, "hole_mass_mₑ": 0.037, "hole_density_of_states_mass_mₑ": 0.031, "effective_density_of_valence_states_at_300_K_per_cm3": 1.3e+17, "valence_top_at": "R", "distance_to_the_next_valence_band_eV": 2.11}, "ground_state": {"method": "r²SCAN+rVV10", "program": "dft", "energy_above_hull_meV_per_atom": 27, "magnetic_order": "none"}, "notes_on_the_results": {"notes": ["Three bands meet at the conduction bottom, to within 5 meV.", "Spin–orbit coupling may invert these bands, which would make these masses false.", "The gap of these bands, 0.28 eV, is well under HSE06's, 0.49, so a light band's mass is probably too light.", "The remaining notes are on the crystal's structure and ground state.", "The crystal lies 27 meV per atom above another structure of this formula, a measured one (COD 4117956) in space group Pnma.", "In r²SCAN+rVV10, a gap as narrow as this crystal's is often half the real one, or less."], "on_the_method": {"known_error": "Spin–orbit coupling takes much of this crystal's gap, so these masses can be far off, which our tests don't cover."}}, "run_times": {"this_property": ["r²SCAN+rVV10 single point with band energies, 3 runs (5 atoms, 5×5×5 k-mesh): from 7 s (bands at 19 k-points) to 14 s (bands at 63 k-points) on 4 vCPUs (AMD EPYC), summing to 28 s.", "r²SCAN+rVV10 single point with band energies, 4 runs (5 atoms, 5×5×5 k-mesh): from 7 s (bands at 152 k-points) to 11 s (bands at 320 k-points) on 16 vCPUs, summing to 37 s.", "BoltzTraP2, band interpolation and Boltzmann transport (5 atoms, 4 bands, 455 irreducible k-points): 12 s on 4 vCPUs (AMD EPYC).", "Together these used 13 vCPU-minutes."]}}